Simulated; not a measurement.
{"formula": "CsZr2Cl7", "space_group": "P2_1/m", "property": "electric field gradients and quadrupole couplings", "method": {"name": "r²SCAN+rVV10", "program": "dft", "known_error": "In our tests on 74 crystals, 83 quadrupole couplings of various elements lay typically 10% from the measured ones, and within 25% four times in five, though small ones can be far off."}, "notes": ["The gradients are for atoms at rest. Vzz is the tensor's principal value of largest size. A coupling is the size of eQVzz/h, for the isotope's tabulated quadrupole moment Q (Stone, IAEA, INDC(NDS)-0833, 2021). A site's number counts its element's sites in the structure's order."], "caution": "Some of these results are doubtful; see the notes after them.", "structure": {"cell": {"a": 6.478, "b": 11.719, "c": 7.237, "beta": 91.49}, "sites": [["Cs", "2e", 0.0628, 0.25, 0.3921], ["Zr", "4f", 0.4215, 0.0994, 0.8809], ["Cl", "2e", 0.1195, 0.25, 0.8904], ["Cl", "2e", 0.5731, 0.25, 0.653], ["Cl", "2e", 0.5689, 0.25, 0.1184], ["Cl", "4f", 0.2357, -0.0009, 0.1343], ["Cl", "4f", 0.2544, -0.002, 0.6306]], "relaxed_in": "r²SCAN+rVV10", "starting_structure": "a guess, made by putting other elements into another crystal's structure, and relaxing or resizing it with learned potentials"}, "values": {"sites": {"Cs": {"Vzz_1e21_V_per_m2": 1.8, "asymmetry": 0.89, "isotope": "133Cs", "quadrupole_coupling_size_MHz": 0.149, "highest_NQR_line_MHz": 0.029}, "Zr": {"Vzz_1e21_V_per_m2": 7.42, "asymmetry": 0.49, "isotope": "91Zr", "quadrupole_coupling_size_MHz": 31.6, "highest_NQR_line_MHz": 9.09}, "Cl1": {"Vzz_1e21_V_per_m2": -5.98, "asymmetry": 0.13, "Vzz_axis": "at 84° to its shortest bond (to Zr)", "isotope": "35Cl", "quadrupole_coupling_size_MHz": 11.8, "highest_NQR_line_MHz": 5.92}, "Cl2": {"Vzz_1e21_V_per_m2": -6.73, "asymmetry": 0.22, "Vzz_axis": "at 84° to its shortest bond (to Zr)", "isotope": "35Cl", "quadrupole_coupling_size_MHz": 13.3, "highest_NQR_line_MHz": 6.7}, "Cl3": {"Vzz_1e21_V_per_m2": -5.95, "asymmetry": 0.12, "Vzz_axis": "at 89° to its shortest bond (to Zr)", "isotope": "35Cl", "quadrupole_coupling_size_MHz": 11.8, "highest_NQR_line_MHz": 5.89}, "Cl4": {"Vzz_1e21_V_per_m2": -2.93, "asymmetry": 0.13, "Vzz_axis": "at 81° to its shortest bond (to Zr)", "isotope": "35Cl", "quadrupole_coupling_size_MHz": 5.79, "highest_NQR_line_MHz": 2.9}, "Cl5": {"Vzz_1e21_V_per_m2": 3.93, "asymmetry": 0.42, "Vzz_axis": "towards a neighbouring Zr", "isotope": "35Cl", "quadrupole_coupling_size_MHz": 7.76, "highest_NQR_line_MHz": 4.0}}}, "ground_state": {"method": "r²SCAN+rVV10", "program": "dft", "energy_above_hull_meV_per_atom": 16, "magnetic_order": "none"}, "notes_on_the_results": {"notes": ["By Löwdin's projections, Cl1's p orbital along the axis of Vzz holds 1.87 electrons, and the two across it 1.78 each on average; Cl2's p orbital along the axis of Vzz holds 1.88 electrons, and the two across it 1.77 each on average; Cl3's p orbital along the axis of Vzz holds 1.87 electrons, and the two across it 1.78 each on average. These counts move charge from anions to cations, so they compare only between sites with like neighbours, and to about 0.03 electron. In our tests an imbalance of under 0.2 electron followed the gradient poorly.", "Where the asymmetry is near 1, Vzz's sign and axis say little.", "The remaining notes are on the crystal's structure and ground state.", "In r²SCAN+rVV10, a gap as narrow as this crystal's is often half the real one, or less."]}, "run_times": {"this_property": ["r²SCAN+rVV10 single point with electric field gradients (20 atoms, 72 k-points): 12 s on 16 vCPUs (Intel Xeon).", "r²SCAN+rVV10 single point (20 atoms, 72 k-points): 15 s on 16 vCPUs (AMD EPYC).", "Together these used 7.2 vCPU-minutes."]}}